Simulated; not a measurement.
{"formula": "Pb3Y2Sn3S12", "space_group": "Pmc2_1", "property": "effective masses", "method": {"name": "r²SCAN without spin–orbit coupling or phonons, as the bare bands' conductivity masses, averaged over each edge's carriers at 300 K", "program": "The DFT code and BoltzTraP2 26.3.1", "known_error": "In our tests against HSE06 with spin–orbit coupling, r²SCAN's mean masses were 8% off for the electrons of 12 semiconductors and 13% off for the holes of nine, which were mostly too light."}, "notes": ["A carrier's mass is the harmonic mean over directions.", "The distance to the next band is the least at one k-point, among the states within 0.1 eV of the edge.", "Spin–orbit coupling on its heavy atoms can change the masses markedly.", "Coordinates of k are in the reciprocal axes of the conventional cell."], "caution": "Some of these results are doubtful; see the notes after them.", "values": {"electron_mass_mₑ": 0.4, "electron_masses_by_direction_mₑ": {"along a": 0.31, "along c": 0.37, "along b": 0.61}, "electron_density_of_states_mass_mₑ": 0.41, "effective_density_of_conduction_states_at_300_K_per_cm3": 6.6e+18, "conduction_bottom_at": "Γ", "distance_to_the_next_conduction_band_eV": 0.35, "hole_mass_mₑ": 1.3, "hole_masses_by_direction_mₑ": {"along c": 0.77, "along a": 1.0, "along b": 18}, "hole_density_of_states_mass_mₑ": 1.9, "effective_density_of_valence_states_at_300_K_per_cm3": 6.6e+19, "valence_top_at": "zone-boundary point k = (0, 0.5, 0)", "distance_to_the_next_valence_band_eV": 0.0}, "structure": {"cell": {"a": 3.919, "b": 20.379, "c": 11.619}, "sites": [["Pb", "2a", 0, 0.0845, 0], ["Pb", "2a", 0, 0.2619, 0.193], ["Pb", "2a", 0, 0.3774, 0.5597], ["Y", "2a", 0, 0.1066, 0.6182], ["Y", "2a", 0, 0.4119, 0.934], ["Sn", "2b", 0.5, 0.0901, 0.3113], ["Sn", "2b", 0.5, 0.2496, 0.7924], ["Sn", "2b", 0.5, 0.429, 0.2821], ["S", "2a", 0, 0.0191, 0.2279], ["S", "2a", 0, 0.1598, 0.3923], ["S", "2a", 0, 0.2436, 0.6412], ["S", "2a", 0, 0.2607, 0.9361], ["S", "2a", 0, 0.495, 0.2269], ["S", "2b", 0.5, 0.0324, 0.5041], ["S", "2b", 0.5, 0.1254, 0.7841], ["S", "2b", 0.5, 0.1586, 0.1303], ["S", "2b", 0.5, 0.3254, 0.3875], ["S", "2b", 0.5, 0.3628, 0.0951], ["S", "2b", 0.5, 0.3724, 0.771], ["S", "2b", 0.5, 0.4907, 0.4713]], "relaxed_in": "r²SCAN", "starting_structure": "a calculated one from the Materials Project"}, "ground_state": {"method": "r²SCAN", "program": "dft", "energy_above_hull_meV_per_atom": 7, "magnetic_order": "none"}, "notes_on_the_results": {"notes": ["The valence band comes within 0.02 eV of its top at Γ too.", "HSE06 puts a band edge in another valley, so the masses may differ from these.", "The remaining notes are on the crystal's structure and ground state.", "Spin–orbit coupling narrows the gap in r²SCAN little, if at all. In our tests on such compounds of Pb, Bi or Po, that gap was typically 20 to 30% narrower than HSE06's, which may itself be too wide."]}, "run_times": {"this_property": ["r²SCAN single point with band energies, 7 runs (40 atoms, 24 k-points): from 16 s (bands at 1 k-point) to 4.8 min (bands at 320 k-points) on 16 vCPUs (AMD EPYC), summing to 16 min.", "BoltzTraP2, band interpolation and Boltzmann transport (40 atoms, 9 bands, 420 irreducible k-points): 5 s on 4 vCPUs (AMD EPYC).", "Together these used 4.2 vCPU-hours."]}}